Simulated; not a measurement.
{"formula": "WO3", "space_group": "Pbcn", "property": "point defect", "of": {"defect": "interstitial Li"}, "method": {"name": "r²SCAN supercell at one k-point, searched from several starting structures in PBEsol, corrected for its size, and set against HSE06's band edges", "program": "VASP 6.6.1, with our DFT code for the band edges and the permittivity, and pydefect 0.10.1 for the correction", "known_error": "This sort of defect wasn't checked systematically, but donors' levels deeper than 0.1 eV were 0.4 eV from measured ones on average, and anion vacancies' 0.6 eV; formation energies were 0.5 eV off for Schottky and Frenkel pairs, nearly all in halides, and a like calculation of neutral oxygen vacancies was 0.8 eV off."}, "notes": ["Charges from +1 to −1 were calculated, in a supercell of 64 atoms whose images lie 10.5 Å apart. There, at one mean-value k-point, away from Γ, VASP relaxed eight defect structures with PBEsol, and then, with r²SCAN, the best at each charge that the defect held. A relaxation stops, often at its first step in the second functional, once it is predicted to gain under 4 meV more in the first or 8 meV in the second, and that gain is counted. One that runs out of steps may have up to 50 meV left. The size correction (after Kumagai and Oba) uses a static permittivity of 11 to over 200 by axis.", "Only its likeliest places were calculated, so a lower one may have been missed. Only the nearest neighbours are listed, so longer bonds may be left out. In such a compound of W, HSE06's gap may be too wide as well as too narrow, and the levels' depths err with it. The edges' error also passes into the formation energies of charged states, and of those with a shallow or localised carrier.", "The remaining notes are on the crystal's structure and ground state.", "A measured crystal that otherwise matches it is reported with a distortion to a lower symmetry, which the calculated one lacks.", "The gap in r²SCAN is typically 20 to 30% too narrow, by our tests."], "structure": {"cell": {"a": 7.338, "b": 7.769, "c": 7.58}, "sites": [["W", "8d", 0.2482, 0.2181, 0.0279], ["O", "8d", 0.0004, 0.2206, 0.9655], ["O", "8d", 0.2144, 0.2424, 0.2594], ["O", "8d", 0.2181, 0.4948, 0.0122]], "relaxed_in": "r²SCAN", "starting_structure": "a calculated one from the Materials Project"}, "values": {"host_band_gap_eV": 2.88, "stable_charges": [1, 0], "transition_levels": [{"charges": "+1/0", "above_valence_band_eV": 2.88, "below_conduction_band_eV": 0.0, "kind": "shallow donor"}], "formation_energy_with_fermi_level_at_valence_band_top_eV": {"+1": -2.65, "0": 0.22}, "formation_energy_with_fermi_level_in_mid_gap_eV": -1.21, "growth_for_these_energies": {"favours_the_defect": "most", "chemical_potentials_from_elements_at_0_K_eV": {"Li": -2.72}, "in_equilibrium_with": ["solid W₉O₂₆ (structure by analogy)", "solid Li₂W₂O₇ from the Materials Project"]}}, "ground_state": {"method": "r²SCAN", "program": "our DFT code", "energy_above_hull_meV_per_atom": 0, "magnetic_order": "none"}, "notes_on_the_results": {"notes": ["Aligned by the mean electrostatic potential, HSE06's valence-band top lies 0.68 eV below r²SCAN's, and its conduction-band bottom 0.30 eV above r²SCAN's, whose gap is 1.90 eV with the supercell's settings. These values leave out spin–orbit coupling, which narrows the ground state's gap by 0.07 eV. Unless it is said below, a deep level stays put while those edges move, so its depth changes by that edge's shift.", "The level (+1/0) is shallow: no deeper state of its electron was found by a search that began in PBEsol, and a hydrogen-like model with a calculated band mass of 0.42 free-electron masses binds it by under 0.01 eV.", "At a charge of +1, it has 5 O at 2.14 to 2.40 Å.", "From its element at 0 K, whatever else that would form, it costs 2.72 eV less.", "O₂ is taken as no richer than at 1000 K and 1 bar, and all else is at 0 K. With the Fermi level less than 2.65 eV above the valence-band top its energy is below zero, so it would form until it had pushed the Fermi level back."]}, "run_times": {"this_property": ["Our DFT code, HSE06 single point (32 atoms, 3×3×3 k-mesh): 70 s on 16 vCPUs (AMD EPYC).", "Our DFT code, r²SCAN single point with band energies (32 atoms, 54 k-points, bands at 4 k-points): 9 s on 16 vCPUs (AMD EPYC).", "Our DFT code, r²SCAN DFPT Γ-point phonons, permittivity and Born charges with their ground state (32 atoms, 36 k-points, further k-points of its own for the field's response): 3.5 min on 16 vCPUs (AMD EPYC).", "Our DFT code, r²SCAN DFPT Γ-point phonons with their ground state (32 atoms, 128 k-points): 3.9 min on 16 vCPUs (AMD EPYC).", "pydefect, finite-size charge corrections, 11 runs: 2 to 3 s each on 4 vCPUs (Intel Xeon), summing to 23 s.", "Its runs, timed or not, include those on the perfect crystal, and any on an element, but not those behind its hull of competing phases."]}}